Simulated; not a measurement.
{"title": "Selective deposition: binding and first reactions of MoF₆ [molybdenum hexafluoride] on amorphous WO₃ with 4.1 OH per nm² (a model of tungsten's native oxide)", "notation": "A star marks what is bound to the surface.", "series": [{"series": "Selective deposition: MoF₆ [molybdenum hexafluoride] on each surface", "what_changes": "the surface"}, {"series": "Selective deposition: each precursor on amorphous WO₃ with 4.1 OH per nm² (a model of tungsten's native oxide)", "what_changes": "the precursor"}], "method": {"slab": "The slab is a free film of fixed area, which a learned potential quenched from the melt, gave three split water molecules on top, and annealed. r²SCAN+rVV10 then relaxed it, and found no lower form in three anneals of 2 ps from 700 K. Its lower part is held, and its back is bare. For this record DFT relaxed all but the 41 held atoms of the slab's 105 (W₂₄H₆O₇₅), in a periodic cell of 13.00 by 13.00 Å at 120° (1.46 nm²) that is 30 Å high.", "dft": "Plane-wave PAW DFT, with a cutoff of 570 eV (around which the plane waves fade out), the Γ point alone, Gaussian smearing of 0.01 eV and a dipole correction. Each gas is one molecule in a box, at the same cutoff. Structures were converged on r²SCAN+rVV10's own forces, to 0.03 eV/Å unless a doubt says otherwise, by our optimiser, in which a learned potential only chooses the next point. Each energy is then a single point with a search for lower electronic states, magnetic ones included. The values in HSE06-D3(BJ), optB88-vdW, rev-vdW-DF2 and ωB97M-V are such single points on r²SCAN+rVV10's structures, and not those methods' own minima or saddles.", "search_for_poses": "Poses of the whole molecule were proposed by the learned potential PET-MAD-S 1.6.0 and another learned potential, from 240 starts and by brief heating. DFT relaxed 7 of the lowest. The bound state is the lowest that stayed whole, of those and of the reactions' own starts, and a lower one may exist.", "search_for_reactions": "The sorts of reaction were chosen by rule, from the molecule's groups and the face's sites. Each was searched with the potential PET-MAD (PET-MAD-S 1.6, learned from r²SCAN without spin), with D3(BJ) added, from many docked starts at a few sites of each kind and from the lowest poses, by climbing from half-made bonds and by driving them. A second search with a learned potential proposed further paths. DFT followed the likeliest paths of the likeliest sorts, going by their tops and by how firmly their products are held. A product is its own path's, where one was joined, and a lower one may lie at another site. A saddle has a negative curvature in DFT, and was followed down on both sides. No barrier was searched for between the gas, the bound state and a path's own start. A lower path, or another reaction altogether, may exist.", "warnings": "The optimiser's points go through the program's interface for dynamics, which can warn of a trajectory's energy whenever the search jumps to an unrelated structure. A real change of electronic state at a given structure shows against its single point, and is then listed as a doubt.", "states": "All of these are r²SCAN+rVV10's, unless a key names another method. An atom's number is its place in the cell, and a bonded neighbour is any atom within about 1.3 times the sum of the covalent radii, which at a saddle can be a mere contact. Energies count from the surface before the step, with any arriving gas far away. An imaginary wavenumber is from DFT's curvature along a direction that the optimiser's model gave, so its size is a lower limit. A slab's gap and edges are those of the whole thin slab at its k-points, surface states and underside included, so they aren't the material's own. Where a molecule has no bound empty level, its LUMO is a state of its box. The dipole is the whole cell's, and is positive where its positive end is on top. Lists of vibrations hold the other atoms still, and so can give a smaller imaginary one. Positions are those of the molecule and the atoms that hold it, with the vacuum along +z."}, "known_errors": ["This method's transition states missed our check against measurements: r²SCAN+rVV10 put 18 of 19, mostly of small molecules on silicon and metals, lower against the gas than experiments do, and was off by 0.38 eV on average (76% of their mean size, or 3.7 decades in a rate at 250 °C), and rev-vdW-DF2 by 0.30 eV (59%). A second check judged r²SCAN+rVV10's mean errors by pass marks that we fixed beforehand. Its measurements are mostly of small molecules, and its desorptions mostly of weakly bound ones, near 200 K. The 55 free-energy barriers to desorption from metals were 22% off, mostly too high, which passes, but is no better than guessing one value for all (rev-vdW-DF2 was 30% off, mostly too low, and misses). Without Au and Ag r²SCAN+rVV10's error is 32%, which would miss. The 31 on bare oxides and graphite were 18% off, which passes (rev-vdW-DF2 was 29% off, and misses). The 20 prefactors of desorption were 1.5 decades off, mostly too high, which only just passes, but is no better than guessing one value for all. The 16 free-energy barriers to a first reaction on metals were 26% off, mostly too low, which misses (rev-vdW-DF2 was 26% off, mostly too low, and misses). The 14 free-energy barriers to a layer's decomposition on metals were 51% off, mostly too high, which misses, and is no better than guessing one value for all (rev-vdW-DF2 was 50% off, and misses). The worst was four times too high, in a perfect layer that left its fragments no free site, and 3 more layers gave no value. The 10 chances that a precursor reacts at a collision were 4.2 decades off, too high in 8, which misses, and is no better than guessing one value for all (rev-vdW-DF2 was 4.0 decades off, too high in 8, and misses). About half of those references are our estimates from the dose that saturates a face, whereas the calculation is for its best site. The 12 chances that H₂ or CH₄ reacts at a collision with a metal were 1.6 decades off, too high in 12, which passes (rev-vdW-DF2 was 1.0 decades off, too high in 10, and passes). The 43 full layers' densities were 27% off, which misses. On metals the outcome was right for 42 of 43 molecules that react on heating, and 18 of 27 that leave whole, which misses. Another 5 of its slowest cases hadn't ended. No rate was checked for a precursor of Mo, Ru or Hf, on a native oxide, or for any precursor on a layer.", "In r²SCAN+rVV10, 39 bound states moved by 0.02 eV on average (1% of the binding), and by 0.2 eV at most. The tops of 34 fastest reactions moved by 0.11 eV (11% of the barrier): four were lower by 0.1 to 0.5 eV, and three were higher, the worst by 0.8 and 1.2 eV. Once a slower reaction's top fell by 0.5 eV, which made it the fastest. Both searches share their potentials and their rules for sites, so they can miss the same path.", "Outside the rates, energies are electronic ones, extrapolated to no smearing, with no zero-point, thermal or entropy terms and no spin–orbit coupling. They hold for this slab and coverage, and the slab's size wasn't varied for this case.", "The face is one ideal slab, without steps, defects or impurities other than any that its description names, and it carries one such molecule in each cell.", "These are calculated steps on ideal slabs, and no forecast of whether or where a film grows, even where the methods agree. A rule that we built on such steps called 22 of 50 published cases of selective deposition rightly (44%), where always saying “no selectivity” gets 25."], "doubts": ["This is one patch of 1.5 nm² of one glass, whose sites differ from each other and from other patches'. All of its W is W(VI), where a real native oxide has lower oxides and the metal beneath it, which can take or give electrons.", "Some of these results are doubtful; see the notes after them."], "binding": {"value": {"quantity": "adsorption energy, which is negative where it binds. With its sign turned it's the barrier to desorption, if none lies in the way of adsorption", "eV": {"r²SCAN+rVV10": -0.53, "HSE06-D3(BJ)": -0.45, "optB88-vdW": -0.58, "rev-vdW-DF2": -0.39, "ωB97M-V": -0.51}, "agreement": "The slab's 5 methods with dispersion agree on the sign, and span 0.19 eV, or 36% of r²SCAN+rVV10's value."}, "relaxed_poses_above_the_lowest_in_r²SCAN+rVV10_eV": "0.00 (it reacted), 0.54, 0.56, 0.61, 0.65, 0.69, 0.71. These are the relaxations' own energies, before any search for a lower magnetic state.", "held_by": "1 hydrogen bond between its F and the face's H", "shortest_distances_Å": {"its F to the face's H": 1.83}, "states": {"the surface alone": {"bonded_neighbours_Å": {"O74": "W29 1.69", "H104": "O103 0.98"}, "bader_charges_e": {"O74": -0.84, "H104": 0.65}, "gap_eV": {"r²SCAN+rVV10": 2.83, "HSE06-D3(BJ)": 3.83}, "band_edges_from_the_vacuum_eV": {"r²SCAN+rVV10": {"highest_filled": -8.19, "lowest_empty": -5.36}, "HSE06-D3(BJ)": {"highest_filled": -8.97, "lowest_empty": -5.14}}, "dipole_e_Å": 0.36}, "the free molecule": {"bonded_neighbours_Å": {"Mo106": "F111 1.83, F112 1.83, F108 1.83, F110 1.83, F109 1.83, F107 1.83", "F109": "Mo106 1.83"}, "bader_charges_e": {"Mo106": 3.25, "F109": -0.54}, "homo_lumo_gap_eV": {"r²SCAN+rVV10": 4.87, "HSE06-D3(BJ)": 6.23}}, "the bound molecule": {"bonded_neighbours_Å": {"O74": "W29 1.70", "H104": "O103 0.97", "Mo106": "F112 1.81, F111 1.82, F107 1.82, F110 1.83, F108 1.83, F109 1.86", "F109": "Mo106 1.86"}, "bader_charges_e": {"O74": -0.85, "H104": 0.64, "Mo106": 3.25, "F109": -0.6, "sum over the atoms from the gas": -0.01}, "gap_eV": {"r²SCAN+rVV10": 1.65, "HSE06-D3(BJ)": 2.63}, "dipole_e_Å": 0.45}}, "vibrations": {"method": "r²SCAN+rVV10, harmonic, with imaginary wavenumbers written as negative", "moving_atoms": "HF6Mo", "zero_point_energy_less_the_reactants_eV": 0.02, "wavenumbers_per_cm": [3570, 892, 745, 743, 739, 718, 699, 653, 617, 306, 302, 301, 254, 252, 245, 137, 134, 124, 64, 49, 40, 37, 27, 15]}, "positions_Å": "W29 -4.66 9.82 15.60; O74 -3.74 9.64 17.02; O103 1.34 4.57 15.99; H104 0.72 5.14 16.47; Mo106 -1.83 7.01 18.33; F107 -3.09 6.83 17.02; F108 -0.53 7.13 19.61; F109 -0.68 5.91 17.36; F110 -2.47 5.50 19.14; F111 -1.11 8.45 17.48; F112 -2.93 8.04 19.33"}, "notes_on_the_binding": ["HSE06-D3(BJ)'s values are less sure, since the program warned of the surface alone and the bound molecule (dispersion reference change)."], "reactions": [{"sort": "exchange of its F with the face's O–H", "equation": "O–H* + MoF₆ → O–MoF₅* + HF", "outcome": "All the structures that it had calculated, on any proposed path, were then linked to their near neighbours. The top that is given is the highest structure on the lowest such chain from the whole molecule to a product of this sort, perhaps at another site. That product is the one given on the surface. Any doubts or notes on a saddle or a path are the first search's. The by-product was then taken away and the rest relaxed by DFT, with no saddle for its leaving searched for.", "doubts": ["Its top is the highest structure on the lowest way through all that DFT's search calculated, and may be no true saddle."], "values": [{"quantity": "barrier, from the bound molecule to the approximate top", "eV": {"r²SCAN+rVV10": 0.7, "HSE06-D3(BJ)": 0.55, "optB88-vdW": 0.78, "rev-vdW-DF2": 0.72, "ωB97M-V": 0.81}, "agreement": "The slab's 5 methods with dispersion span 0.26 eV, or 37% of r²SCAN+rVV10's value."}, {"quantity": "energy of the approximate top, from the reactants apart", "eV": {"r²SCAN+rVV10": 0.17, "HSE06-D3(BJ)": 0.1, "optB88-vdW": 0.2, "rev-vdW-DF2": 0.33, "ωB97M-V": 0.3}, "agreement": "The slab's 5 methods with dispersion agree on the sign, and span 0.23 eV, or 135% of r²SCAN+rVV10's value."}, {"quantity": "reaction energy with all the products on the surface, from the reactants apart", "eV": {"r²SCAN+rVV10": 0.01, "HSE06-D3(BJ)": -0.16, "optB88-vdW": -0.03, "rev-vdW-DF2": 0.11, "ωB97M-V": 0.11}, "agreement": "The slab's 5 methods with dispersion disagree on the sign, and span 0.27 eV."}, {"quantity": "reaction energy with the by-product in the gas, from the reactants apart"}, {"quantity": "desorption energy of the by-product, which includes the surface's relaxation afterwards, with no barrier searched for"}], "notes": ["HSE06-D3(BJ)'s values are less sure, since the program warned of the surface before the step, the surface after the step, the approximate top, the products together on the surface and the product without its by-product (dispersion reference change)."], "states": [{"state": "the approximate top", "lengths_Å": {"H102–F107": 0.97, "Mo106–O55": 1.88, "O56–H102": 1.51, "Mo106–F107": 2.78}, "bonded_neighbours_Å": {"O55": "W17 1.87, Mo106 1.88", "O56": "W73 1.73", "H102": "F107 0.97", "Mo106": "F111 1.82, F110 1.83, F109 1.84, F108 1.85, F112 1.89, O55 1.88", "F107": "H102 0.97"}, "bader_charges_e": {"O55": -1.02, "O56": -0.94, "H102": 0.74, "Mo106": 3.17, "F107": -0.76}, "gap_eV": {"r²SCAN+rVV10": 2.04, "HSE06-D3(BJ)": 3.01}, "dipole_e_Å": 0.1}, {"state": "the products together on the surface", "bonded_neighbours_Å": {"O55": "Mo106 1.87, W17 1.89", "O56": "W73 1.72", "H102": "F107 0.95", "Mo106": "F110 1.82, F109 1.83, F111 1.83, F108 1.84, F112 1.87, O55 1.87", "F107": "H102 0.95"}, "bader_charges_e": {"O55": -1.02, "O56": -0.92, "H102": 0.74, "Mo106": 3.19, "F107": -0.76}, "gap_eV": {"r²SCAN+rVV10": 1.92, "HSE06-D3(BJ)": 2.86}, "dipole_e_Å": 0.14}, {"state": "the product without its by-product", "bonded_neighbours_Å": {"O55": "Mo106 1.85, W17 1.91", "O56": "W73 1.70", "Mo106": "F109 1.82, F110 1.83, F111 1.84, F108 1.84, F112 1.88, O55 1.85"}, "bader_charges_e": {"O55": -1.01, "O56": -0.84, "Mo106": 3.19}, "gap_eV": {"r²SCAN+rVV10": 1.87, "HSE06-D3(BJ)": 2.81}, "dipole_e_Å": 0.28}], "vibrations_at_its_top": {"method": "r²SCAN+rVV10, harmonic, with imaginary wavenumbers written as negative", "moving_atoms": "H2F6MoO2", "zero_point_energy_less_the_reactants_eV": 0.02, "wavenumbers_per_cm": [3518, 3082, 927, 903, 841, 814, 752, 722, 715, 706, 614, 562, 524, 450, 413, 345, 325, 323, 318, 292, 272, 256, 208, 191, 176, 133, 115, 81, 71, 53, 38, 22, -82]}, "positions_Å": {"the approximate top": "W17 11.77 0.38 15.62; O55 11.41 0.61 17.44; O56 9.95 3.70 16.62; W73 10.09 3.77 14.89; H102 9.30 3.10 17.84; Mo106 10.23 0.19 18.84; F107 8.84 2.57 18.50; F108 10.28 -1.57 18.27; F109 11.24 -0.62 20.14; F110 10.94 1.68 19.62; F111 8.77 0.21 19.93; F112 8.92 0.24 17.49", "the product without its by-product": "W17 11.77 0.37 15.59; O55 11.40 0.60 17.45; O56 9.88 3.65 16.63; W73 10.06 3.75 14.93; Mo106 10.32 0.08 18.85; F108 10.40 -1.65 18.25; F109 11.73 -0.22 19.97; F110 10.17 1.78 19.50; F111 9.11 -0.50 20.10; F112 8.85 0.38 17.73"}}, {"sort": "a reaction in which its Mo–F bond parts", "equation": "MoF₆ → MoF₅* + F*", "outcome": "DFT's search first gave no path. All the structures that it had calculated, on any proposed path, were then linked to their near neighbours. The top that is given is the highest structure on the lowest such chain from the whole molecule to a product of this sort, perhaps at another site. That product lies at about -1.1 eV in r²SCAN+rVV10, but the products that are given are the first search's. Any doubts or notes on a saddle or a path are the first search's.", "doubts": ["Its top is the highest structure on the lowest way through all that DFT's search calculated, and may be no true saddle."], "values": [{"quantity": "barrier, from the bound molecule to the approximate top", "eV": {"r²SCAN+rVV10": 0.34, "HSE06-D3(BJ)": 0.21, "optB88-vdW": 0.44, "rev-vdW-DF2": 0.43, "ωB97M-V": 0.34}, "agreement": "The slab's 5 methods with dispersion span 0.23 eV, or 68% of r²SCAN+rVV10's value."}, {"quantity": "energy of the approximate top, from the reactants apart", "eV": {"r²SCAN+rVV10": -0.19, "HSE06-D3(BJ)": -0.24, "optB88-vdW": -0.14, "rev-vdW-DF2": 0.04, "ωB97M-V": -0.17}, "agreement": "The slab's 5 methods with dispersion disagree on the sign, and span 0.28 eV, or 147% of r²SCAN+rVV10's value."}, {"quantity": "reaction energy with all the products on the surface, from the reactants apart", "eV": {"r²SCAN+rVV10": -1.07, "HSE06-D3(BJ)": -0.81, "optB88-vdW": -1.0, "rev-vdW-DF2": -0.78, "ωB97M-V": -1.03}, "agreement": "The slab's 5 methods with dispersion agree on the sign, and span 0.29 eV, or 27% of r²SCAN+rVV10's value."}], "notes": ["HSE06-D3(BJ)'s values are less sure, since the program warned of the surface before the step, the surface after the step and the approximate top (dispersion reference change)."], "states": [{"state": "the approximate top", "lengths_Å": {"Mo106–O74": 3.23, "F107–W29": 3.31, "Mo106–F107": 1.84, "O74–W29": 1.7}, "bonded_neighbours_Å": {"W29": "O74 1.70, O63 1.78, O26 1.82, O18 1.83", "O74": "W29 1.70", "Mo106": "F110 1.83, F112 1.83, F111 1.83, F108 1.83, F107 1.84, F109 1.84", "F107": "Mo106 1.84"}, "bader_charges_e": {"W29": 2.99, "O74": -0.87, "Mo106": 3.21, "F107": -0.56}, "gap_eV": {"r²SCAN+rVV10": 2.0, "HSE06-D3(BJ)": 3.0}, "dipole_e_Å": 0.28}, {"state": "the surface after the step", "is": "a minimum", "energy_eV": -1.07, "lengths_Å": {"Mo106–F111": 3.24, "F111–W29": 1.89, "Mo106–O74": 1.75}, "bonded_neighbours_Å": {"W29": "O18 1.79, O26 1.80, O63 1.80, O74 2.13, F111 1.89, F107 2.16", "O74": "Mo106 1.75, W29 2.13", "Mo106": "O74 1.75, F112 1.81, F108 1.83, F109 1.85, F110 1.86, F107 2.06", "F111": "W29 1.89"}, "bader_charges_e": {"W29": 3.19, "O74": -0.89, "Mo106": 3.1, "F111": -0.64, "sum over the atoms from the gas": -0.46}, "gap_eV": {"r²SCAN+rVV10": 2.02, "HSE06-D3(BJ)": 3.07}, "band_edges_from_the_vacuum_eV": {"r²SCAN+rVV10": {"highest_filled": -8.17, "lowest_empty": -6.15}, "HSE06-D3(BJ)": {"highest_filled": -8.96, "lowest_empty": -5.89}}, "dipole_e_Å": 0.36, "other_bonds_since_the_reactants": "W29–F107 formed"}]}, {"sort": "scission of its Mo–F bond", "equation": "MoF₆ → MoF₅* + F*", "reacting_bonds": {"where_the_path's_search_began": "with the molecule's Mo brought to an O atom bonded to one W, and its F to a W atom bonded to four O, across the bond between those", "bonds_to_form": ["Mo106–O74", "F107–W29"], "bonds_to_break": ["Mo106–F107"], "bonds_free_to_break_or_stay": ["O74–W29"]}, "outcome": "Two saddles were found on the path.", "doubts": ["Some of these results are doubtful; see the notes after them."], "values": [{"quantity": "barrier, from the bound molecule to the highest saddle", "eV": {"r²SCAN+rVV10": 0.34, "HSE06-D3(BJ)": 0.27, "optB88-vdW": 0.44, "rev-vdW-DF2": 0.43, "ωB97M-V": 0.34}, "agreement": "The slab's 5 methods with dispersion span 0.17 eV, or 50% of r²SCAN+rVV10's value."}, {"quantity": "energy of the highest saddle, from the reactants apart", "eV": {"r²SCAN+rVV10": -0.19, "HSE06-D3(BJ)": -0.17, "optB88-vdW": -0.14, "rev-vdW-DF2": 0.04, "ωB97M-V": -0.17}, "agreement": "The slab's 5 methods with dispersion disagree on the sign, and span 0.23 eV, or 121% of r²SCAN+rVV10's value."}, {"quantity": "reaction energy with all the products on the surface, from the reactants apart", "eV": {"r²SCAN+rVV10": -1.07, "HSE06-D3(BJ)": -0.81, "optB88-vdW": -1.0, "rev-vdW-DF2": -0.78, "ωB97M-V": -1.03}, "agreement": "The slab's 5 methods with dispersion agree on the sign, and span 0.29 eV, or 27% of r²SCAN+rVV10's value."}], "notes": ["Where two minima follow each other on the path, the saddle between them wasn't located. They can differ in conformation or in bonding.", "HSE06-D3(BJ)'s values are less sure, since the program warned of the surface before the step, intermediate 1, saddle 1, saddle 2 and the path's end (dispersion reference change)."], "states": [{"state": "saddle 1", "is": "a saddle", "energy_eV": -0.19, "lengths_Å": {"Mo106–O74": 3.23, "F107–W29": 3.31, "Mo106–F107": 1.84, "O74–W29": 1.7}, "angles_deg": {"F107–Mo106–O74": 62, "W29–O74–Mo106": 123, "Mo106–F107–W29": 114, "O74–W29–F107": 60}, "imaginary_wavenumber_per_cm": 46, "bonded_neighbours_Å": {"W29": "O74 1.70, O63 1.78, O26 1.82, O18 1.83", "O74": "W29 1.70", "Mo106": "F110 1.83, F112 1.83, F111 1.83, F108 1.83, F107 1.84, F109 1.84", "F107": "Mo106 1.84"}, "bader_charges_e": {"W29": 2.99, "O74": -0.87, "Mo106": 3.21, "F107": -0.56, "sum over the atoms from the gas": -0.03}, "gap_eV": {"r²SCAN+rVV10": 2.0, "HSE06-D3(BJ)": 3.0}, "dipole_e_Å": 0.28}, {"state": "the path's end", "is": "a minimum", "energy_eV": -1.07, "lengths_Å": {"Mo106–O74": 1.75, "F107–W29": 1.89, "Mo106–F107": 3.24, "O74–W29": 2.13}, "bonded_neighbours_Å": {"W29": "O18 1.79, O26 1.80, O63 1.80, O74 2.13, F107 1.89, F111 2.16", "O74": "Mo106 1.75, W29 2.13", "Mo106": "O74 1.75, F110 1.81, F112 1.83, F108 1.85, F109 1.86, F111 2.07", "F107": "W29 1.89"}, "bader_charges_e": {"W29": 3.19, "O74": -0.89, "Mo106": 3.1, "F107": -0.64, "sum over the atoms from the gas": -0.47}, "gap_eV": {"r²SCAN+rVV10": 2.02, "HSE06-D3(BJ)": 3.07}, "dipole_e_Å": 0.36, "other_bonds_since_the_reactants": "W29–F111 formed"}], "notes_on_the_results": {"doubts": ["At saddle 1 none of the step's own bonds is clearly forming or breaking: each is either well beyond a bond's length or little changed by the unstable mode, in which F107 moves most. So it's either a very loose saddle or that of another motion on the way, such as a group's turning. Values that rest on it are this path's, and a better path may lie lower."]}}], "rates": {"about": "Rates are by transition-state theory, from each named method's energies on r²SCAN+rVV10's structures, with a value for each temperature. The spread is the range of the methods' logarithms. rev-vdW-DF2 and optB88-vdW are close kin, so their agreement shows little. Gases are ideal, with their translation, rigid rotation, symmetry number and spin. Calculated vibrations are r²SCAN+rVV10's harmonic ones, of the whole molecule and of the surface's light atoms that it engages. A small imaginary one counts as real, and any under 50 cm⁻¹ is raised to that. Estimated vibrations come from a rule of ours, which turns a gas's rigid motions into soft vibrations and is fitted to calculated ones, so their prefactors are only typical ones. On 919 calculated states, most of them outside that fit, it misses the free energy's thermal part by 12% on average (about 13-fold in a rate at 280 °C), and by far more with bulky ligands, so it's shifted to match a like calculated state where there is one. Every site is taken to cover 0.2 nm², to match the calculated one, to ignore its neighbours and to trap each molecule that strikes it while it's empty. Desorption follows from that by detailed balance. “At once” marks a constant over kT/h, about 10¹³ s⁻¹, where this theory fails and no spread is given. A reaction's rate is how fast an unreacted site is converted for good, if that were its only reaction. A product can fall back until its by-product leaves, or until a further step uses it up, which is assumed to take a second. Only the time that a site spends unreacted is counted, so a rate can exceed that step's. The rate includes the wait for a molecule, so it can't exceed the collisions, and methods that all reach that limit may still differ on the barrier. Tunnelling, other conformers and a weakly bound molecule's free gliding are left out, so the spread isn't the whole error. These are single steps on an ideal face, and not rates of growth.", "celsius": [150, 250, 350, 450], "gas_pressure_Pa": 10, "log10_collisions_with_a_site_per_second": [4.2, 4.2, 4.2, 4.1], "the_whole_molecule": {"vibrations": "calculated", "entropy_of_adsorption_J_per_mol_K_at_250_C_and_1_bar": -139, "desorption": {"log10_prefactor_per_second_at_250_C": 15.2, "arrhenius_activation_energy_eV_at_250_C": {"r²SCAN+rVV10": 0.41, "rev-vdW-DF2": 0.27, "optB88-vdW": 0.46, "HSE06-D3(BJ)": 0.33, "ωB97M-V": 0.39}, "log10_rate_constant_per_second": {"r²SCAN+rVV10": [10.3, 11.3, 11.9, 12.3], "rev-vdW-DF2": [12.0, 12.7, 13.1, "at once"], "optB88-vdW": [9.7, 10.8, 11.5, 12.0], "HSE06-D3(BJ)": [11.3, 12.1, 12.6, 12.9], "ωB97M-V": [10.6, 11.5, 12.1, 12.5], "spread": [2.3, 1.9, 1.6, null]}}, "log10_share_of_sites_taken_if_it_did_not_react": {"r²SCAN+rVV10": [-6.1, -7.1, -7.7, -8.2], "rev-vdW-DF2": [-7.8, -8.5, -8.9, -9.2], "optB88-vdW": [-5.5, -6.6, -7.3, -7.8], "HSE06-D3(BJ)": [-7.1, -7.9, -8.4, -8.8], "ωB97M-V": [-6.4, -7.3, -8.0, -8.4], "spread": [2.3, 1.9, 1.6, 1.4]}}, "reactions": [{"equation": "O–H* + MoF₆ → O–MoF₅* + HF", "note": "An approximate top stands in for its transition state, so its rate is rough.", "vibrations": "calculated", "over_its_transition_state_from_the_bound_molecule": {"log10_prefactor_per_second_at_250_C": 11.2, "arrhenius_activation_energy_eV_at_250_C": {"r²SCAN+rVV10": 0.67, "rev-vdW-DF2": 0.69, "optB88-vdW": 0.75, "HSE06-D3(BJ)": 0.52, "ωB97M-V": 0.78}, "log10_rate_constant_per_second": {"r²SCAN+rVV10": [3.2, 4.8, 5.8, 6.5], "rev-vdW-DF2": [3.0, 4.5, 5.6, 6.4], "optB88-vdW": [2.2, 4.0, 5.1, 6.0], "HSE06-D3(BJ)": [5.0, 6.2, 7.0, 7.6], "ωB97M-V": [1.9, 3.7, 4.9, 5.8], "spread": [3.1, 2.5, 2.1, 1.8]}}, "log10_reverse_rate_constant_per_second": {"r²SCAN+rVV10": [9.7, 10.0, 10.3, 10.4], "rev-vdW-DF2": [8.8, 9.3, 9.7, 9.9], "optB88-vdW": [8.8, 9.3, 9.7, 9.9], "HSE06-D3(BJ)": [8.4, 9.0, 9.4, 9.7], "ωB97M-V": [9.3, 9.7, 10.0, 10.2], "spread": [1.3, 1.0, 0.9, 0.7]}, "desorption_of_its_by_product": {"log10_prefactor_per_second_at_250_C": 15.3, "arrhenius_activation_energy_eV_at_250_C": {"r²SCAN+rVV10": 0.35, "rev-vdW-DF2": 0.25, "optB88-vdW": 0.28, "HSE06-D3(BJ)": 0.28, "ωB97M-V": 0.26}, "log10_rate_constant_per_second": {"r²SCAN+rVV10": [11.0, 11.9, 12.4, 12.8], "rev-vdW-DF2": [12.3, 12.9, "at once", "at once"], "optB88-vdW": [11.9, 12.5, 13.0, "at once"], "HSE06-D3(BJ)": [11.9, 12.5, 13.0, "at once"], "ωB97M-V": [12.1, 12.7, "at once", "at once"], "spread": [1.3, 1.0, null, null]}}, "log10_chance_that_a_colliding_molecule_reacts_before_it_leaves": {"r²SCAN+rVV10": [-7.1, -6.5, -6.1, -5.8], "rev-vdW-DF2": [-9.1, -8.1, -7.5, -6.9], "optB88-vdW": [-7.5, -6.8, -6.4, -6.0], "HSE06-D3(BJ)": [-6.3, -5.9, -5.6, -5.3], "ωB97M-V": [-8.7, -7.8, -7.2, -6.7], "spread": [2.8, 2.2, 1.9, 1.6]}, "log10_rate_per_site_per_second_if_it_were_the_only_reaction": {"r²SCAN+rVV10": [-2.9, -2.3, -2.0, -1.7], "rev-vdW-DF2": [-4.8, -3.9, -3.3, -2.8], "optB88-vdW": [-3.2, -2.6, -2.2, -1.9], "HSE06-D3(BJ)": [-2.0, -1.7, -1.4, -1.2], "ωB97M-V": [-4.4, -3.6, -3.0, -2.6], "spread": [2.8, 2.2, 1.9, 1.6]}}, {"equation": "MoF₆ → MoF₅* + F*", "note": "An approximate top stands in for its transition state, so its rate is rough. By r²SCAN+rVV10 at 150 °C its product mostly falls back, so its rate rests on the assumed further step, and would be higher if that is quicker.", "vibrations": "calculated", "over_its_transition_state_from_the_bound_molecule": {"log10_prefactor_per_second_at_250_C": 11.4, "arrhenius_activation_energy_eV_at_250_C": {"r²SCAN+rVV10": 0.34, "rev-vdW-DF2": 0.43, "optB88-vdW": 0.44, "HSE06-D3(BJ)": 0.2, "ωB97M-V": 0.33}, "log10_rate_constant_per_second": {"r²SCAN+rVV10": [7.4, 8.2, 8.7, 9.1], "rev-vdW-DF2": [6.3, 7.3, 7.9, 8.4], "optB88-vdW": [6.2, 7.2, 7.9, 8.4], "HSE06-D3(BJ)": [9.0, 9.5, 9.8, 10.0], "ωB97M-V": [7.4, 8.2, 8.7, 9.1], "spread": [2.8, 2.3, 1.9, 1.6]}}, "log10_reverse_rate_constant_per_second": {"r²SCAN+rVV10": [2.4, 4.4, 5.8, 6.8], "rev-vdW-DF2": [3.0, 4.9, 6.2, 7.2], "optB88-vdW": [2.6, 4.6, 6.0, 6.9], "HSE06-D3(BJ)": [6.1, 7.4, 8.3, 9.0], "ωB97M-V": [2.6, 4.6, 5.9, 6.9], "spread": [3.7, 3.0, 2.5, 2.2]}, "log10_rate_of_first_reaching_its_product_per_site_per_second": {"r²SCAN+rVV10": [1.3, 1.1, 0.9, 0.9], "rev-vdW-DF2": [-1.5, -1.2, -1.0, -0.8], "optB88-vdW": [0.7, 0.6, 0.5, 0.5], "HSE06-D3(BJ)": [1.9, 1.6, 1.4, 1.2], "ωB97M-V": [1.0, 0.9, 0.7, 0.7], "spread": [3.4, 2.8, 2.4, 2.0]}, "log10_rate_per_site_per_second_if_it_were_the_only_reaction": {"r²SCAN+rVV10": [-1.0, -3.3, -4.8, -5.9], "rev-vdW-DF2": [-4.5, -6.1, -7.2, -7.9], "optB88-vdW": [-1.9, -4.0, -5.4, -6.4], "HSE06-D3(BJ)": [-4.2, -5.8, -7.0, -7.7], "ωB97M-V": [-1.6, -3.7, -5.2, -6.2], "spread": [3.5, 2.8, 2.4, 2.0]}}, {"equation": "MoF₆ → MoF₅* + F*", "note": "By r²SCAN+rVV10 at 150 °C its product mostly falls back, so its rate rests on the assumed further step, and would be higher if that is quicker.", "vibrations": "calculated and estimated", "over_its_transition_state_from_the_bound_molecule": {"log10_prefactor_per_second_at_250_C": 11.4, "log10_rate_constant_per_second": {"r²SCAN+rVV10": [7.4, 8.2, 8.7, 9.1], "rev-vdW-DF2": [6.3, 7.3, 7.9, 8.4], "optB88-vdW": [6.2, 7.2, 7.9, 8.4], "HSE06-D3(BJ)": [8.2, 8.8, 9.2, 9.5], "ωB97M-V": [7.4, 8.2, 8.7, 9.1], "spread": [2.0, 1.6, 1.3, 1.1]}}, "log10_rate_per_site_per_second_if_it_were_the_only_reaction": {"r²SCAN+rVV10": [-1.0, -3.3, -4.8, -5.9], "rev-vdW-DF2": [-4.5, -6.1, -7.2, -7.9], "optB88-vdW": [-1.9, -4.0, -5.4, -6.4], "HSE06-D3(BJ)": [-4.1, -5.8, -6.9, -7.7], "ωB97M-V": [-1.5, -3.7, -5.2, -6.2], "spread": [3.5, 2.8, 2.4, 2.0]}}]}, "notes_on_the_results": {"doubts": ["D3's coefficients for W switch near these structures, by a step of about 0.13 eV for each such atom, so HSE06-D3(BJ)'s values are less sure."]}, "run_times": ["placing of the adsorbate's starts, by geometry alone: 2 s on 4 vCPUs (Intel Xeon).", "relaxations with a learned potential, and not DFT, 2 runs (112 atoms): 3 to 34 s each on one shared H100.", "anneals by molecular dynamics, and relaxations with a learned potential, and not DFT, 4 runs (110 to 112 atoms): 48 to 98 s each on one shared H100.", "search for poses with the learned potential PET-MAD-S 1.6.0 and D3 (112 atoms): 1,115 s on 16 vCPUs (AMD EPYC).", "r²SCAN+rVV10 relaxation, with the learned potential PET-MAD choosing the steps, 22 runs (105 to 112 atoms): 46 to 913 s each on 16 vCPUs (AMD EPYC, Intel Xeon).", "r²SCAN+rVV10 single point, with a search for lower electronic states, 26 runs (105 to 112 atoms): 80 to 487 s each on 16 vCPUs (AMD EPYC, Intel Xeon).", "r²SCAN+rVV10 relaxation of a molecule in the DFT code, with the learned potential PET-MAD choosing the steps, 2 runs (2 to 7 atoms): 32 to 35 s each on 8 vCPUs (AMD EPYC, Intel Xeon).", "r²SCAN+rVV10 single point of a molecule in the DFT code, with a search for lower electronic states, 2 runs (2 to 7 atoms): 32 to 34 s each on 8 vCPUs (AMD EPYC, Intel Xeon).", "search for the step's paths with the learned potential PET-MAD and D3(BJ), 2 runs (112 atoms): 3,359 to 6,030 s each on 32 vCPUs (AMD EPYC).", "first guesses at the step's saddles with the learned potential PET-MAD and D3(BJ), 2 runs (112 atoms): 323 to 362 s each on 16 vCPUs (AMD EPYC).", "searches for saddles and their ends with a learned potential, and not DFT, 6 runs (112 atoms): 45 to 313 s each on one shared H100.", "turning groups about their bonds, with no energies, 2 runs: 2 s each on 4 vCPUs (AMD EPYC).", "checks of the proposed structures with the learned potential PET-MAD and D3(BJ), 2 runs (112 atoms): 517 to 1,342 s each on 8 vCPUs (AMD EPYC).", "r²SCAN+rVV10 search for saddles and their ends in the DFT code, with the learned potential PET-MAD choosing the steps, 3 runs (112 atoms): 2,563 to 14,779 s each on 32 vCPUs (AMD EPYC, Intel Xeon).", "rev-vdW-DF2 single point of a molecule in the DFT code, with a search for lower electronic states, 2 runs (2 to 7 atoms): 11 to 16 s each on 8 vCPUs (AMD EPYC).", "optB88-vdW single point of a molecule in the DFT code, with a search for lower electronic states, 2 runs (2 to 7 atoms): 11 to 19 s each on 8 vCPUs (AMD EPYC).", "HSE06-D3(BJ) single point of a molecule in the DFT code, with a search for lower electronic states (7 atoms): 9 s on one H200.", "ωB97M-V single point of a molecule in the DFT code, with a search for lower electronic states (7 atoms): 13 s on one H200.", "rev-vdW-DF2 single point, with a search for lower electronic states, 10 runs (105 to 112 atoms): 51 to 184 s each on 16 vCPUs (AMD EPYC, Intel Xeon).", "optB88-vdW single point, with a search for lower electronic states, 10 runs (105 to 112 atoms): 54 to 138 s each on 16 vCPUs (AMD EPYC, Intel Xeon).", "HSE06-D3(BJ) single point, with a search for lower electronic states, 10 runs (105 to 112 atoms): 361 to 1,301 s each on 16 vCPUs (AMD EPYC, Intel Xeon).", "ωB97M-V single point, with a search for lower electronic states, 6 runs (105 to 112 atoms): 1,419 to 4,607 s each on 16 vCPUs (AMD EPYC, Intel Xeon).", "rev-vdW-DF2 single points on 4 structures in the DFT code, with a search for lower electronic states (112 atoms): 661 s on 16 vCPUs (Intel Xeon).", "optB88-vdW single points on 4 structures in the DFT code, with a search for lower electronic states (112 atoms): 200 s on 16 vCPUs (AMD EPYC).", "HSE06-D3(BJ) single points on 4 structures in the DFT code, with a search for lower electronic states (112 atoms): 2,125 s on 16 vCPUs (Intel Xeon).", "a run of the DFT code that needed more memory, 5 runs (110 to 112 atoms): 848 to 10,937 s each on 16 vCPUs (AMD EPYC, Intel Xeon).", "ωB97M-V single points on 4 structures in the DFT code, with a search for lower electronic states (112 atoms): 7,932 s on 32 vCPUs (AMD EPYC).", "search for the lowest product with the learned potential PET-MAD and D3(BJ) (112 atoms): 398 s on 16 vCPUs (Intel Xeon).", "r²SCAN+rVV10 search near a path's top in the DFT code, with the learned potential PET-MAD choosing the steps, 2 runs (112 atoms): 226 to 545 s each on 16 vCPUs (AMD EPYC, Intel Xeon).", "HSE06-D3(BJ) single point of a molecule in the DFT code, with a search for lower electronic states (2 atoms): 13 s on 8 vCPUs (AMD EPYC).", "ωB97M-V single point of a molecule in the DFT code, with a search for lower electronic states (2 atoms): 60 s on 8 vCPUs (Intel Xeon).", "r²SCAN+rVV10 force constants by finite differences in the DFT code, 17 runs (105 to 112 atoms): 90 to 1,747 s each on 16 vCPUs (AMD EPYC, Intel Xeon).", "r²SCAN+rVV10 force constants by finite differences in the DFT code, 2 runs (2 to 7 atoms): 50 to 161 s each on 8 vCPUs (AMD EPYC, Intel Xeon).", "ωB97M-V single point, with a search for lower electronic states, 4 runs (110 to 112 atoms): 1,171 to 1,745 s each on 32 vCPUs (AMD EPYC, Intel Xeon)."]}